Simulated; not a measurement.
{"formula": "NbPt4", "space_group": "Imma", "property": "Bader charges", "method": {"name": "r²SCAN, with Bader's analysis of the density", "program": "our DFT code", "known_error": "In our tests on over 100 crystals, our DFT code's and VASP's mean charges of an element differed by 0.01 e in the median, and by about 0.3 e at most, in perchlorates, where our DFT code's match a calculation with all the electrons."}, "notes": ["A Bader charge is not an oxidation state: in a salt it's usually smaller, and in an alloy it also counts how the atoms share the space.", "Our own script averages the atoms' charges, and gives any maximum of the density on a bond between two like atoms of a non-metal or metalloid to those atoms.", "Electrons between the atoms, as in an electride, count as an atom's unless the density has a maximum there.", "The values leave out spin–orbit coupling."], "structure": {"cell": {"a": 4.004, "b": 5.539, "c": 14.365}, "sites": [["Nb", "4e", 0, 0.25, 0.3907], ["Pt", "4a", 0, 0, 0], ["Pt", "4e", 0, 0.25, 0.589], ["Pt", "8h", 0, 0.0039, 0.8127]], "relaxed_in": "r²SCAN", "starting_structure": "a calculated one from the Alexandria database"}, "values": {"mean_charges_e": {"Nb": 1.75, "Pt": -0.44}, "mean_basin_volumes_Å3": {"Nb": 11.8, "Pt": 17.0}}, "ground_state": {"method": "r²SCAN", "program": "our DFT code", "energy_above_hull_meV_per_atom": 75, "magnetic_order": "none"}, "run_times": {"this_property": ["Our DFT code, r²SCAN single point with Bader charges (10 atoms, 560 k-points): 54 s on 4 vCPUs (Intel Xeon)."]}}